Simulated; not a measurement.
{"formula": "MgMn2(PO4)2F2", "space_group": "P1", "property": "band gap", "method": {"name": "HSE06, without phonons or spin–orbit coupling", "program": "dft", "known_error": "In our tests on 44 magnetic insulators of 3d metals, HSE06 missed the measured gap, mostly an edge of absorption, by 0.7 eV on average, and was usually too wide."}, "notes": ["The least direct gap is taken within one spin.", "Excitations within a partly filled d shell can absorb light far below this gap.", "Coordinates of k are in the reciprocal axes of the conventional cell.", "The remaining notes are on the crystal's structure and ground state.", "r²SCAN+U can choose the wrong magnetic order, or give one to a crystal that really has none."], "caution": "The crystal's structure or ground state is in some doubt; see the notes after the results.", "structure": {"cell": {"a": 5.187, "b": 5.238, "c": 7.266, "alpha": 102, "beta": 109.03, "gamma": 103.29}, "sites": [["Mg", "1a", 0, 0, 0], ["Mn", "1a", -0.0373, 0.629, 0.3143], ["Mn", "1a", 0.4442, 0.1099, 0.7936], ["P", "1a", 0.3632, 0.6682, 0.0464], ["P", "1a", 0.5581, 0.5615, 0.5732], ["O", "1a", 0.2233, 0.7848, 0.1916], ["O", "1a", 0.2304, 0.4784, 0.4582], ["O", "1a", 0.2622, 0.8113, 0.8806], ["O", "1a", 0.2528, 0.3545, 0.9698], ["O", "1a", 0.6285, 0.3956, 0.7243], ["O", "1a", 0.6895, 0.8637, 0.7104], ["O", "1a", 0.6863, 0.4922, 0.4149], ["O", "1a", 0.6963, 0.7721, 0.138], ["F", "1a", 0.1296, -0.0078, 0.5508], ["F", "1a", 0.7771, 0.2421, 0.0549]], "relaxed_in": "r²SCAN+U (U = 1.7 eV on Mn)", "starting_structure": "a calculated one from the Materials Project"}, "values": {"band_gap_eV": 3.06, "gap_type": "indirect, but nearly direct", "valence_top_at": "zone-boundary point k = (0.5, 0, −0.5)", "conduction_bottom_at": "zone-boundary point k = (−0.5, 0.5, 0.5)", "least_direct_gap_eV": 3.08, "least_direct_gap_at": "zone-boundary point k = (0.5, 0, −0.5)", "sizes_of_the_largest_moments_within_atomic_spheres_μB": {"Mn": 3.31}}, "ground_state": {"method": "r²SCAN+U", "program": "dft", "energy_above_hull_meV_per_atom": 67, "band_gap_eV": 1.42, "magnetic_order": "ferromagnetic", "kind_of_order_is_decided_in_this_method": false}, "notes_on_the_results": {"notes": ["Both edges belong to the majority spin.", "The remaining notes are on the crystal's structure and ground state.", "The crystal's relaxation moved far from the starting structure.", "Another structure of this formula, one from the Materials Project in space group P-1, lies 11 meV per atom below the crystal.", "The magnetic order is undecided, since the lowest states are too close to rank with confidence.", "The gap depends on the order: in r²SCAN+U and on the same k-points, another state, with opposed spins and no net moment, has a gap that is 0.31 eV wider."]}, "run_times": {"this_property": ["HSE06 single point with band energies (15 atoms, 48 k-points, bands at 4 k-points, spin-polarised): 55 s on 16 vCPUs (AMD EPYC)."]}}